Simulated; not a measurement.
{"formula": "FeCo", "space_group": "P-3m1", "property": "Bader charges", "method": {"name": "r²SCAN, with Bader's analysis of the density", "program": "our DFT code", "known_error": "In our tests on over 100 crystals, our DFT code's and VASP's mean charges of an element differed by 0.01 e in the median, and by about 0.3 e at most, in perchlorates, where our DFT code's match a calculation with all the electrons."}, "notes": ["Sites are numbered by element in the order of the structure's list, and are given only where an element's atoms differ by 0.05 e or more.", "A Bader charge is not an oxidation state: in a salt it's usually smaller, and in an alloy it also counts how the atoms share the space.", "Our own script averages the atoms' charges, and gives any maximum of the density on a bond between two like atoms of a non-metal or metalloid to those atoms.", "Electrons between the atoms, as in an electride, count as an atom's unless the density has a maximum there.", "The remaining notes are on the crystal's structure and ground state.", "r²SCAN puts the magnetic metals Cr, Fe and Co too low in energy beside many of their compounds, so one that has been made can seem unstable, most of all where that element is among its competing phases.", "r²SCAN can give a metal moments that are too large, or that the real one lacks, and can choose the wrong order."], "values": {"mean_charges_e": {"Fe": 0.19, "Co": -0.19}, "charges_of_unlike_sites_e": {"Fe1": 0.22, "Fe2": 0.23, "Fe3": 0.13, "Co1": -0.22, "Co2": -0.14, "Co3": -0.21}, "mean_basin_volumes_Å3": {"Fe": 11.0, "Co": 11.7}}, "structure": {"cell": {"a": 4.004, "c": 9.836}, "sites": [["Fe", "2c", 0, 0, 0.1254], ["Fe", "2d", "1/3", "2/3", 0.2901], ["Fe", "2d", "1/3", "2/3", 0.5457], ["Co", "2c", 0, 0, 0.3748], ["Co", "2d", "1/3", "2/3", 0.0436], ["Co", "2d", "1/3", "2/3", 0.7924]], "relaxed_in": "r²SCAN", "starting_structure": "a calculated one from the Alexandria database"}, "ground_state": {"method": "r²SCAN", "program": "our DFT code", "energy_above_hull_meV_per_atom": 53, "magnetic_order": "ferromagnetic"}, "notes_on_the_results": {"notes": ["The remaining notes are on the crystal's structure and ground state.", "The crystal lies 53 meV per atom above another structure of this formula, a measured one (COD 9004229) in space group Pm-3m."]}, "run_times": {"this_property": ["Our DFT code, r²SCAN single point with Bader charges (12 atoms, 576 k-points, spin-polarised): 58 s on 16 vCPUs (Intel Xeon)."]}}